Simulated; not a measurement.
{"material": "amorphous HfSrO₃ on InGaP₂", "family": "amorphous insulators on silicon, germanium and other cubic channels", "design": {"channel": "InGaP2", "host": "Hf", "guest": "Sr", "share": 0.5, "nitrogen": 0}, "what": "one cell of amorphous HfSrO₃", "formula": "Hf20Sr20O60", "method": "Quenched from the melt with the learned potential PET-MAD, which also gave the vibrations, and relaxed with its cell in r²SCAN (our DFT code). The gap with vibrations is from one snapshot, so its difference from the gap at rest is noisy. A gap is at Γ. It passes over one filled level for every 20 anions, and up to as many empty ones that are spread over fewer than ten atoms. The optical permittivity is from r²SCAN in VASP.", "check_against_measurements": {"summary": "This method failed its check, against internal photoemission from one group on 12 channels and photoemission from seven groups on silicon. Between channels, a change in the insulator's conduction edge over the channel's valence edge was 0.68 eV off (root mean square), where 0.5 was allowed and predicting no change gives 0.70. A change of insulator was 0.69 eV off for electrons, against 0.64, and 0.87 for holes, against 0.92. Without silica, both were about twice as far off as predicting no change. Against internal photoemission, the conduction edges of insulators other than silica lay 0.5 eV too low on silicon, on average, and 0.5 eV too high on germanium. Barriers for holes were 0.7 eV too high on average, and Al₂O₃'s and HfO₂'s on silicon 0.9 to 2.3 eV too high. Nine of the alloy channels weren't compared, SiGe among them. The channel's gap, which the barrier for electrons subtracts, is unchecked, as are the density, the permittivity and the bonds.", "properties": {}}, "caveats": ["By our own rule, a cell is partly crystallised if its cations' strongest Bragg peak is over half a perfect crystal's. Glassy ones have 0.15 to 0.4 of it, and some lie between.", "The hybrid's gaps of these glasses can miss those of real films by about 2 eV either way. Silica's is 9.9 eV against a measured 8.9 (Afanas'ev and Stesmans, 2000)."], "quench_ps": 13.8, "partly_crystallised": false, "density_g_cm3": 6.515, "optical_permittivity_zz": 3.479, "gap_ev": {"r2scan": 3.724, "hse06": 4.715, "dielectric_dependent_pbe0": 5.786, "dielectric_dependent_pbe0_with_vibrations": 5.626}, "cations": {"Hf": {"anions_around": 6.0, "median_bond_angstrom": 2.101}, "Sr": {"anions_around": 5.9, "median_bond_angstrom": 2.545}}, "largest_force_left_ev_angstrom": 0.027, "structure_from_learned_potential": {"lattice_angstrom": [[11.662, 0.0, 0.0], [0.0, 11.662, 0.0], [0.0, 0.0, 11.662]], "sites_fractional": [["Hf", 0.8484, 0.3735, 0.3588], ["O", 0.5473, 0.4462, 0.0328], ["O", 0.0728, 0.5858, 0.5565], ["Sr", 0.5299, 0.6648, 0.9875], ["Hf", 0.0234, 0.6128, 0.3405], ["Sr", 0.7222, 0.2974, 0.9823], ["Sr", 0.0696, 0.4005, 0.1058], ["Hf", 0.1395, 0.7459, 0.587], ["O", 0.3969, 0.0291, 0.9207], ["O", 0.6747, 0.6867, 0.2863], ["O", 0.6663, 0.307, 0.6684], ["Hf", 0.0262, 0.7428, 0.0848], ["O", 0.4634, 0.4196, 0.5933], ["Sr", 0.1507, 0.0286, 0.7211], ["O", 0.3172, 0.584, 0.0535], ["Sr", 0.571, 0.0525, 0.048], ["Hf", 0.6309, 0.1015, 0.4531], ["O", 0.0998, 0.0104, 0.3449], ["Hf", 0.383, 0.9842, 0.5183], ["Sr", 0.8483, 0.2119, 0.6483], ["O", 0.2741, 0.8338, 0.512], ["O", 0.768, 0.0164, 0.3418], ["Sr", 0.5291, 0.3985, 0.8005], ["O", 0.9374, 0.3561, 0.5053], ["Sr", 0.7958, 0.5508, 0.1435], ["Hf", 0.2895, 0.1524, 0.9853], ["O", 0.3429, 0.973, 0.6828], ["O", 0.3804, 0.2224, 0.7529], ["Sr", 0.0957, 0.211, 0.4529], ["Hf", 0.9309, 0.5036, 0.6038], ["Hf", 0.4865, 0.0718, 0.7726], ["O", 0.1105, 0.6034, 0.1697], ["Sr", 0.9303, 0.8049, 0.8358], ["O", 0.9003, 0.3896, 0.0018], ["Hf", 0.2721, 0.5854, 0.2237], ["Hf", 0.2, 0.8755, 0.3313], ["O", 0.9332, 0.8811, 0.0472], ["Hf", 0.243, 0.6203, 0.8843], ["O", 0.1475, 0.1314, 0.8936], ["O", 0.7407, 0.032, 0.5743], ["Hf", 0.6766, 0.8718, 0.6067], ["O", 0.9093, 0.6437, 0.9898], ["O", 0.1407, 0.8503, 0.1715], ["O", 0.7399, 0.5206, 0.5944], ["O", 0.9288, 0.2225, 0.2945], ["Sr", 0.4289, 0.7645, 0.7058], ["Sr", 0.2786, 0.5149, 0.5456], ["O", 0.2396, 0.6596, 0.7044], ["O", 0.0811, 0.7683, 0.4154], ["O", 0.5023, 0.1103, 0.5901], ["O", 0.7349, 0.246, 0.4428], ["O", 0.1845, 0.5382, 0.3644], ["Sr", 0.0402, 0.0391, 0.1344], ["O", 0.6014, 0.1553, 0.8659], ["O", 0.3682, 0.7394, 0.8946], ["Sr", 0.5535, 0.3603, 0.2486], ["Hf", 0.3768, 0.4106, 0.0378], ["O", 0.6037, 0.7081, 0.5639], ["O", 0.7485, 0.789, 0.7431], ["O", 0.6874, 0.4654, 0.3843], ["O", 0.7949, 0.7978, 0.4903], ["O", 0.2295, 0.3162, 0.0123], ["O", 0.2474, 0.0689, 0.1213], ["O", 0.5084, 0.2673, 0.4414], ["O", 0.1347, 0.7482, 0.9465], ["O", 0.3024, 0.133, 0.4816], ["Sr", 0.3686, 0.1528, 0.2714], ["O", 0.3399, 0.4657, 0.8686], ["Hf", 0.6226, 0.3777, 0.5284], ["Hf", 0.7231, 0.6493, 0.444], ["O", 0.3534, 0.9602, 0.3381], ["Hf", 0.3851, 0.255, 0.5824], ["O", 0.2299, 0.3282, 0.586], ["Hf", 0.9249, 0.5037, 0.8781], ["O", 0.902, 0.617, 0.7358], ["O", 0.5612, 0.8512, 0.1031], ["O", 0.0134, 0.1074, 0.5966], ["Sr", 0.3094, 0.8647, 0.0406], ["O", 0.8827, 0.571, 0.4371], ["O", 0.9501, 0.4677, 0.2596], ["Sr", 0.5098, 0.8187, 0.299], ["O", 0.1004, 0.51, 0.9003], ["O", 0.7793, 0.0963, 0.0904], ["O", 0.5904, 0.1343, 0.2726], ["O", 0.7471, 0.3309, 0.2017], ["Sr", 0.9328, 0.9545, 0.4742], ["O", 0.431, 0.2373, 0.0735], ["O", 0.5523, 0.6148, 0.7888], ["Hf", 0.7089, 0.6209, 0.7338], ["O", 0.7433, 0.5026, 0.859], ["O", 0.3571, 0.4324, 0.2154], ["Hf", 0.7723, 0.1577, 0.2423], ["O", 0.5499, 0.9354, 0.4721], ["O", 0.9236, 0.7094, 0.2308], ["O", 0.0464, 0.853, 0.6674], ["Sr", 0.7724, 0.8604, 0.1877], ["O", 0.9581, 0.3928, 0.7369], ["O", 0.3278, 0.7358, 0.2676], ["Sr", 0.1698, 0.3358, 0.7989], ["O", 0.5646, 0.9237, 0.7285]]}, "structure_after_r2scan": {"lattice_angstrom": [[11.688, 0.052, -0.16], [0.052, 11.769, -0.153], [-0.16, -0.153, 11.645]], "sites_fractional": [["Hf", 0.8473, 0.3733, 0.3532], ["O", 0.5507, 0.4456, 0.0305], ["O", 0.0719, 0.5838, 0.5548], ["Sr", 0.5265, 0.6657, 0.9895], ["Hf", 0.021, 0.6052, 0.3383], ["Sr", 0.728, 0.2808, 0.9842], ["Sr", 0.0688, 0.402, 0.0987], ["Hf", 0.1361, 0.7445, 0.5888], ["O", 0.3963, 0.0367, 0.92], ["O", 0.6721, 0.6806, 0.2804], ["O", 0.668, 0.3113, 0.6686], ["Hf", 0.0273, 0.741, 0.0894], ["O", 0.4672, 0.4225, 0.588], ["Sr", 0.1485, 0.0255, 0.7185], ["O", 0.3167, 0.5875, 0.059], ["Sr", 0.5707, 0.0468, 0.0505], ["Hf", 0.6323, 0.101, 0.4541], ["O", 0.0982, 0.0006, 0.356], ["Hf", 0.3849, 0.9875, 0.5199], ["Sr", 0.8524, 0.2176, 0.6441], ["O", 0.2678, 0.8401, 0.5236], ["O", 0.7744, 0.0124, 0.3421], ["Sr", 0.5347, 0.4141, 0.8002], ["O", 0.9371, 0.3577, 0.502], ["Sr", 0.7917, 0.5451, 0.1298], ["Hf", 0.2892, 0.1594, 0.9866], ["O", 0.343, 0.9867, 0.6834], ["O", 0.3968, 0.233, 0.751], ["Sr", 0.0966, 0.2094, 0.4544], ["Hf", 0.93, 0.5061, 0.6001], ["Hf", 0.4876, 0.0772, 0.7729], ["O", 0.1089, 0.6015, 0.1714], ["Sr", 0.9323, 0.805, 0.8394], ["O", 0.8965, 0.3928, 0.9936], ["Hf", 0.2708, 0.58, 0.2297], ["Hf", 0.2001, 0.8662, 0.3416], ["O", 0.9334, 0.8793, 0.0591], ["Hf", 0.2404, 0.6233, 0.8863], ["O", 0.1564, 0.1474, 0.8784], ["O", 0.7423, 0.031, 0.5748], ["Hf", 0.6747, 0.8731, 0.6021], ["O", 0.9114, 0.6448, 0.989], ["O", 0.1493, 0.8453, 0.177], ["O", 0.7383, 0.523, 0.5914], ["O", 0.9306, 0.2181, 0.2949], ["Sr", 0.4237, 0.7706, 0.71], ["Sr", 0.2789, 0.5149, 0.5416], ["O", 0.2371, 0.6606, 0.7066], ["O", 0.081, 0.7592, 0.4164], ["O", 0.5052, 0.1117, 0.589], ["O", 0.7361, 0.2441, 0.4416], ["O", 0.178, 0.5191, 0.3586], ["Sr", 0.0379, 0.0342, 0.1557], ["O", 0.6099, 0.1435, 0.872], ["O", 0.3644, 0.742, 0.898], ["Sr", 0.5538, 0.3518, 0.2448], ["Hf", 0.3797, 0.416, 0.0374], ["O", 0.602, 0.7104, 0.5574], ["O", 0.7495, 0.7952, 0.7397], ["O", 0.6857, 0.4612, 0.3815], ["O", 0.7912, 0.7949, 0.4851], ["O", 0.2336, 0.325, 0.0087], ["O", 0.2386, 0.0783, 0.1185], ["O", 0.5107, 0.2635, 0.4398], ["O", 0.1321, 0.7505, 0.9491], ["O", 0.3064, 0.1345, 0.4785], ["Sr", 0.3708, 0.1453, 0.2744], ["O", 0.3433, 0.4738, 0.8695], ["Hf", 0.6254, 0.378, 0.5267], ["Hf", 0.7202, 0.6464, 0.4396], ["O", 0.3497, 0.9533, 0.3402], ["Hf", 0.3918, 0.2586, 0.5809], ["O", 0.236, 0.33, 0.5846], ["Hf", 0.9229, 0.5063, 0.8732], ["O", 0.901, 0.62, 0.7337], ["O", 0.5423, 0.8503, 0.1057], ["O", 0.0144, 0.1091, 0.5956], ["Sr", 0.3073, 0.8728, 0.04], ["O", 0.8799, 0.5684, 0.4329], ["O", 0.9445, 0.4632, 0.2522], ["Sr", 0.5049, 0.8104, 0.302], ["O", 0.0994, 0.5135, 0.8997], ["O", 0.7788, 0.092, 0.0925], ["O", 0.5925, 0.128, 0.2718], ["O", 0.7468, 0.3219, 0.1999], ["Sr", 0.9322, 0.9506, 0.4814], ["O", 0.4311, 0.2398, 0.0774], ["O", 0.5526, 0.6266, 0.7853], ["Hf", 0.7081, 0.6293, 0.7298], ["O", 0.7419, 0.5178, 0.8569], ["O", 0.3648, 0.4363, 0.2159], ["Hf", 0.7734, 0.1518, 0.2463], ["O", 0.5513, 0.9383, 0.4666], ["O", 0.9229, 0.7052, 0.2306], ["O", 0.0412, 0.8506, 0.6681], ["Sr", 0.7733, 0.8526, 0.1971], ["O", 0.9579, 0.3971, 0.7322], ["O", 0.3246, 0.7188, 0.3037], ["Sr", 0.1737, 0.3405, 0.7933], ["O", 0.5596, 0.9266, 0.7184]]}, "run_times": ["r²SCAN and HSE06 on the channel's crystal in our DFT code (8 atoms): 85 s on 16 vCPUs (Intel Xeon).", "melt, quench and vibrations of the glass with PET-MAD, 6 runs (100 atoms): 870 to 2,480 s each on 4 vCPUs (AMD EPYC, Intel Xeon).", "r²SCAN relaxation of the glass in our DFT code, 6 runs (100 atoms): 321 to 1,198 s each on 16 vCPUs (AMD EPYC, Intel Xeon).", "levels of the glass in our DFT code, once with HSE06 and twice with dielectric-dependent PBE0, 6 runs (100 atoms): 383 to 1,085 s each on 16 vCPUs (AMD EPYC, Intel Xeon).", "melt and quench of the insulator on the channel with PET-MAD, 10 runs (225 atoms): 670 to 1,785 s each on 16 vCPUs (AMD EPYC, Intel Xeon).", "r²SCAN relaxation of the stack in our DFT code, 10 runs (225 atoms): 335 to 938 s each on 16 vCPUs (AMD EPYC, Intel Xeon)."]}